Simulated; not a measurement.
{"about": "The threshold displacement energy is the least kinetic energy that one atom of a crystal has to be given for a defect to be left behind. It decides which ions and electrons damage the crystal in plasma etching, ion implantation and electron microscopy, and it depends strongly on the direction of the kick.", "case": "F, bonded to 2 Al, in AlF3 (α-AlF₃ structure), kicked in one direction (about 3° off [1 0 −1 0], 49° from pointing at a bonded neighbour)", "series": ["Displacing F, bonded to 2 Al, in AlF3 (α-AlF₃ structure), as the kick's direction (indexed in hexagonal axes) changes", "Displacing an atom X, bonded to 2 A, in crystals AX3 of the α-AlF₃ structure, with the kick's direction fixed (about 3° off [1 0 −1 0], 49° from pointing at a bonded neighbour), as the crystal changes"], "method": "Born–Oppenheimer molecular dynamics in r²SCAN, in VASP (plane waves to 450 eV, the PAW files Al_GW, F_GW_new, the Γ point alone, no spin, and Gaussian smearing of 0.1 eV), in a cell of 176 atoms at the lattice constants of r²SCAN. One atom of the relaxed crystal is given the kick, and our own velocity Verlet integrator moves the atoms on VASP's forces. Friction on the half of the atoms that lie farthest from the kick stands in for the rest of the crystal. A trajectory ends once every atom is back on a site of its own element, though not necessarily its first one, or once the damage has stopped changing. What is left is then relaxed, and counts as damage if an atom is still out of place and the cell lies over 0.5 eV above the perfect one. The kick is raised in strides of 20%, or more while no atom gets far, and the first stride that leaves damage is halved. Where an atom first went over 1.8 bonds and came back, at under two thirds of the threshold, the kicks 9.5% on either side are tried too.", "limits": "The nuclei are classical and start at rest, with no thermal or zero-point motion, which would blur the threshold. The electrons stay in their lowest state without spin, so excited states and doping play no part. The cell as a whole is neutral, though a vacancy and an interstitial in it can take opposite charges. Damage counts as lasting if it's still there at the end, however small the barrier to its healing, so much of it may not survive at room temperature. A stronger kick doesn't always leave more damage, and a narrow window of damage can be missed between the kicks that were tried, or below them.", "tests_of_the_method": "The cell's size, the friction and the rules for ending a trajectory were tested without DFT, on 180 thresholds in eight classical models of Si, diamond, SiC, GaN, CdTe, quartz and MgO, against longer runs in cells of about 4,000 atoms with no friction, and with the damage relaxed in both. Of the thresholds for any damage, 60% were the same and 86% within 20%, but 8% differed by over a factor of 1.5, and those for a vacancy and an interstitial did about as well. In the same models a search in steps of 9.5% found a lower window of damage in a tenth of the cases, a median 30% lower. The PAW files' errors at short range are from two free atoms' energy in r²SCAN, in VASP at 400 eV, less that with all electrons, in PySCF. Of 24 relaxed vacancy–interstitial pairs that were drawn at random (in Al2O3, AlN, GaAs, Ge, MgO, Si3N4, SiC, SiGe, SiO2), and run for 0.5 ps at about 250 K, 24 lasted. ", "lab_check": "In crystals of this sort these thresholds haven't been checked against measurements. In oxides, the same method's least thresholds for O came out 60% and 72% under two measured ones.", "crystal_in_r²SCAN": {"name": "AlF3 (α-AlF₃ structure)", "axes_in_which_directions_are_indexed_Å": {"a": [4.844, 0.0, 0.0], "b": [-2.422, 4.195, 0.0], "c": [0.0, 0.0, 12.475]}, "volume_per_atom_Å³": 10.56, "masses_Da": {"Al": 26.98, "F": 19.0}, "shortest_distance_between_the_supercell's_images_Å": 12.9, "the_struck_atom's_bonds_Å": {"Al": [1.8, 1.8]}, "the_struck_atom's_Bader_charge": -0.86, "mean_Bader_charges": {"Al": 2.58, "F": -0.86}}, "direction": {"name": "about 3° off [1 0 −1 0], 49° from pointing at a bonded neighbour", "unit_vector": [0.84, 0.543, 0.016], "atoms_near_its_line": [{"element": "Al", "ahead_Å": 1.15, "aside_Å": 1.38}, {"element": "F", "ahead_Å": 2.51, "aside_Å": 0.42}, {"element": "Al", "ahead_Å": 3.91, "aside_Å": 1.36}, {"element": "F", "ahead_Å": 4.96, "aside_Å": 0.26}]}, "threshold_displacement_energy_in_r²SCAN": {"for_any_lasting_damage": {"eV": 28.4, "between_eV": [27.1, 29.7]}, "for_a_vacancy_and_an_interstitial": {"eV": 28.4, "between_eV": [27.1, 29.7]}, "about": "Each is the middle of the two kicks that it lies between. The second needs an empty site: one that is left over when as many sites as possible are each given an atom of their own, within 0.8 of their shortest bond, or 0.65 for an atom of another element that has a nearer site. In this open network, an atom with up to four neighbours also fills its first site while it keeps half of them, and has no bond to its own element. And a left-over site with up to four neighbours counts as empty only if the changes in all the atoms' coordination numbers, taken without sign and with 2 more for each bond between anions, add up to more than its own number of neighbours. Otherwise the network is taken to have only switched bonds. The second is usually sought up to three times the first, or 153 eV. The first also counts switched bonds and swapped atoms, if they cost over 0.5 eV. Either counts damage among any of the crystal's elements, and not only the struck one."}, "kicks_tried_in_r²SCAN": [{"kick_eV": 11.9, "outcome": "no damage: the crystal healed", "farthest_move_of_the_struck_atom_Å": 1.61, "most_kinetic_energy_of_another_atom_eV": 3.3, "fs": 111, "steps": 46, "drift_in_energy_as_percent_of_the_kick": 1.4}, {"kick_eV": 14.3, "outcome": "no damage: the crystal healed", "farthest_move_of_the_struck_atom_Å": 1.79, "most_kinetic_energy_of_another_atom_eV": 4.3, "fs": 112, "steps": 50, "drift_in_energy_as_percent_of_the_kick": 1.6}, {"kick_eV": 17.2, "outcome": "no damage: the crystal healed", "farthest_move_of_the_struck_atom_Å": 2.05, "most_kinetic_energy_of_another_atom_eV": 5.7, "fs": 121, "steps": 55, "drift_in_energy_as_percent_of_the_kick": 1.2}, {"kick_eV": 20.6, "outcome": "no damage: the crystal healed", "farthest_move_of_the_struck_atom_Å": 2.42, "most_kinetic_energy_of_another_atom_eV": 7.2, "fs": 145, "steps": 68, "drift_in_energy_as_percent_of_the_kick": -0.5}, {"kick_eV": 24.8, "outcome": "no damage: the crystal healed", "farthest_move_of_the_struck_atom_Å": 2.89, "most_kinetic_energy_of_another_atom_eV": 9.3, "fs": 186, "steps": 88, "drift_in_energy_as_percent_of_the_kick": -0.4}, {"kick_eV": 27.1, "outcome": "no damage: the crystal healed, after 4 F atoms had changed places", "farthest_move_of_the_struck_atom_Å": 3.09, "most_kinetic_energy_of_another_atom_eV": 10.5, "fs": 479, "steps": 157, "drift_in_energy_as_percent_of_the_kick": -0.8}, {"kick_eV": 29.7, "outcome": "damage (empty sites: 1 F; atoms between sites or sharing one: 2 F)", "farthest_move_of_the_struck_atom_Å": 4.5, "most_kinetic_energy_of_another_atom_eV": 11.7, "stored_energy_eV": 5.39, "fs": 476, "steps": 155, "drift_in_energy_as_percent_of_the_kick": -0.5}], "course_of_the_weakest_damaging_kick_in_r²SCAN": {"kick_eV": 29.7, "columns": ["fs", "the struck atom's distance from its site, Å", "its kinetic energy, eV", "the cell's potential energy, eV"], "rows": [[3.24, 0.56, 27.74, 1.93], [4.55, 0.77, 25.7, 3.88], [6.56, 1.08, 21.18, 7.83], [9.47, 1.45, 12.4, 13.03], [14.13, 1.82, 7.01, 10.22], [20.36, 2.16, 5.28, 11.96], [30.27, 2.67, 3.11, 14.28], [45.41, 3.2, 0.38, 20.1], [70.15, 3.16, 0.07, 21.7], [101.1, 3.5, 0.9, 18.14], [151.48, 3.95, 0.16, 17.3], [226.79, 4.4, 0.07, 13.69], [340.71, 4.08, 0.03, 10.98]], "highest_potential_energy": {"eV": 22.3, "as_percent_of_the_kick": 75, "fs": 62.1, "the_struck_atom's_distance_from_its_site_Å": 3.22}, "most_kinetic_energy_of_another_atom": {"element": "F", "eV": 11.69, "fs": 14.1}, "closest_approaches_Å": {"Al–Al": 3.06, "Al–F": 1.36, "F–F": 1.33}, "error_of_the_PAW_files_for_two_free_atoms_that_close_as_percent_of_the_kick": {"Al–F": 0.2, "F–F": 0.1}}, "what_it_leaves_in_r²SCAN": {"kick_eV": 29.7, "the_struck_atom_ends": "on another site of its own element, 4.3 Å from its start", "empty_sites": [{"element": "F", "from_the_struck_atom's_site_Å": 2.54}], "atoms_out_of_place": 2, "those_atoms": [{"atom": "another F (number 143)", "moved_Å": 1.82, "nearest_site": "F", "from_that_site_Å": 1.07, "from_the_nearest_empty_site_or_its_periodic_image_Å": 6.57, "neighbours_Å": [["Al", 1.77], ["Al", 1.85]]}, {"atom": "another F (number 138)", "moved_Å": 1.18, "nearest_site": "F", "from_that_site_Å": 1.18, "from_the_nearest_empty_site_or_its_periodic_image_Å": 6.43, "neighbours_Å": [["Al", 1.78]]}], "atoms_that_took_a_like_atom's_site": 2, "stored_energy_eV": 5.39, "stored_as_percent_of_the_kick": 18}, "energies_by_method": {"about": "Single points in VASP, without spin, on the r²SCAN structures from the kick of 29.7 eV, each less the perfect cell's energy in the same method. They show how far the methods agree on the energies behind the threshold, and aren't thresholds themselves.", "potential_energy_of_its_highest_frame": {"r²SCAN": {"eV": 22.3}, "PBEsol": {"eV": 21.26, "percent_over_r²SCAN": -4.7}, "RPBE": {"eV": 22.26, "percent_over_r²SCAN": -0.2}, "HSE06": {"eV": 22.51, "percent_over_r²SCAN": 0.9}, "with_other_settings": {"r²SCAN on four k-points": {"eV": 22.3, "percent_over_r²SCAN": 0.0}, "r²SCAN at 900 eV, with the PAW files Al_GW, F_h_GW": {"eV": 22.28, "percent_over_r²SCAN": -0.1}}, "the_methods_agree_on_its_sign": true}, "energy_stored_in_the_relaxed_damage": {"r²SCAN": {"eV": 5.39}, "PBEsol": {"eV": 5.2, "percent_over_r²SCAN": -3.5}, "RPBE": {"eV": 5.51, "percent_over_r²SCAN": 2.1}, "HSE06": {"eV": 5.42, "percent_over_r²SCAN": 0.5}, "with_other_settings": {"r²SCAN on four k-points": {"eV": 5.4, "percent_over_r²SCAN": 0.0}, "r²SCAN at 900 eV, with the PAW files Al_GW, F_h_GW": {"eV": 5.44, "percent_over_r²SCAN": 0.9}}, "the_methods_agree_on_its_sign": true}, "spin": "In r²SCAN, a start from parallel moments on the atoms around the damage finds no lower state with spin."}, "projectiles_from_r²SCAN's_threshold_for_any_damage": {"about": "The least energy with which each could hand a free atom of this element 28.4 eV, in one head-on collision. These aren't a real ion's thresholds: it loses energy on its way in and pushes on several atoms at once, but in a compound can hand on more by way of another element's atom.", "ions_eV": {"H": 148.0, "He": 49.4, "B": 30.7, "F": 28.4, "Ar": 32.5, "As": 44.0, "Xe": 64.3}, "electron_keV": 205.0}, "structures": {"about": "Lengths are in Å, positions are Cartesian, and atoms are counted from 0.", "primitive_cell": {"symbols": ["Al", "Al", "F", "F", "F", "F", "F", "F"], "cell": [[2.422, 1.3984, 4.1584], [-2.422, 1.3984, 4.1584], [0.0, -2.7967, 4.1584]], "positions": [[0.0, 0.0, 6.2376], [0.0, 0.0, 0.0], [-0.4481, -1.3984, 5.198], [1.435, 0.3111, 5.198], [-0.987, 1.0872, 5.198], [0.4481, 1.3984, 7.2772], [-1.435, -0.3111, 7.2772], [0.987, -1.0872, 7.2772]]}, "struck_atom_of_the_primitive_cell": 2, "supercell_in_primitive_vectors": [[0, 3, -2], [-2, 0, 3], [2, 1, 0]], "struck_atom_of_the_supercell": {"number": 2, "starts_at": [-5.292, -4.195, 9.356]}, "supercell_after_the_kick_of_29.7_eV": {"symbols": ["Al", "Al", "F", "F", "F", "F", "F", "F", "Al", "Al", "F", "F", "F", "F", "F", "F", "Al", "Al", "F", "F", "F", "F", "F", "F", "Al", "Al", "F", "F", "F", "F", "F", "F", "Al", "Al", "F", "F", "F", "F", "F", "F", "Al", "Al", "F", "F", "F", "F", "F", "F", "Al", "Al", "F", "F", "F", "F", "F", "F", "Al", "Al", "F", "F", "F", "F", "F", "F", "Al", "Al", "F", "F", "F", "F", "F", "F", "Al", "Al", "F", "F", "F", "F", "F", "F", "Al", "Al", "F", "F", "F", "F", "F", "F", "Al", "Al", "F", "F", "F", "F", "F", "F", "Al", "Al", "F", "F", "F", "F", "F", "F", "Al", "Al", "F", "F", "F", "F", "F", "F", "Al", "Al", "F", "F", "F", "F", "F", "F", "Al", "Al", "F", "F", "F", "F", "F", "F", "Al", "Al", "F", "F", "F", "F", "F", "F", "Al", "Al", "F", "F", "F", "F", "F", "F", "Al", "Al", "F", "F", "F", "F", "F", "F", "Al", "Al", "F", "F", "F", "F", "F", "F", "Al", "Al", "F", "F", "F", "F", "F", "F", "Al", "Al", "F", "F", "F", "F", "F", "F"], "cell": [[-7.2661, 9.7886, 4.1584], [-4.8441, -11.1869, 4.1584], [2.422, 4.1951, 12.4751]], "positions": [[-4.74, -2.96, 10.5], [-4.8, -2.87, 4.14], [-1.46, -4.99, 7.64], [-3.51, -2.45, 9.36], [-5.31, -4.1, 9.29], [-4.56, -1.4, 11.29], [-6.29, -3.12, 11.34], [-3.87, -4.08, 11.44], [-4.85, -5.61, 14.55], [-4.83, -5.61, 8.27], [-5.3, -6.98, 13.49], [-3.38, -5.32, 13.54], [-5.8, -4.49, 13.47], [-4.41, -4.22, 15.58], [-6.3, -5.9, 15.57], [-3.91, -6.72, 15.6], [-7.26, -1.39, 14.55], [-7.46, -1.41, 8.16], [-7.7, -2.79, 13.48], [-5.83, -1.11, 13.48], [-8.24, -0.31, 13.49], [-6.81, 0.0, 15.59], [-8.7, -1.71, 15.58], [-6.28, -2.5, 15.57], [-9.67, 2.78, 14.53], [-9.9, 2.93, 8.39], [-10.12, 1.41, 13.47], [-8.22, 3.07, 13.54], [-10.69, 3.9, 13.52], [-9.22, 4.16, 15.58], [-11.12, 2.48, 15.57], [-8.71, 1.68, 15.59], [-9.69, 0.01, 18.71], [-9.69, -0.01, 12.45], [-10.13, -1.37, 17.66], [-8.24, 0.32, 17.69], [-10.67, 1.11, 17.67], [-9.24, 1.4, 19.75], [-11.12, -0.3, 19.75], [-8.7, -1.09, 19.75], [0.02, 0.02, 6.24], [-0.02, 0.0, -0.01], [-0.41, -1.34, 5.18], [1.47, 0.32, 5.22], [-0.97, 1.12, 5.21], [0.47, 1.41, 7.28], [-1.43, -0.28, 7.28], [0.99, -1.08, 7.29], [-2.41, 1.42, 10.39], [-2.41, 1.4, 4.17], [-2.84, 0.0, 9.37], [-0.97, 1.72, 9.36], [-3.38, 2.49, 9.33], [-1.98, 2.81, 11.43], [-3.86, 1.07, 11.41], [-1.42, 0.34, 11.43], [-2.43, -1.47, 14.5], [-2.42, -1.38, 8.3], [-2.98, -2.82, 13.38], [-1.01, -1.09, 13.44], [-3.42, -0.41, 13.41], [-2.05, 0.04, 15.42], [-3.86, -1.76, 15.55], [-1.44, -2.7, 15.25], [-2.43, -4.22, 18.7], [-2.4, -4.24, 12.47], [-2.9, -5.64, 17.69], [-1.01, -3.97, 17.67], [-3.48, -3.18, 17.69], [-1.98, -2.84, 19.77], [-3.86, -4.51, 19.76], [-1.46, -5.33, 19.76], [-4.84, 5.61, 10.41], [-4.87, 5.58, 4.17], [-5.26, 4.21, 9.37], [-3.39, 5.91, 9.38], [-5.78, 6.72, 9.35], [-4.39, 7.0, 11.45], [-6.27, 5.3, 11.45], [-3.86, 4.51, 11.46], [-4.82, 2.79, 14.58], [-4.85, 2.8, 8.33], [-5.22, 1.36, 13.58], [-3.37, 3.1, 13.55], [-5.78, 3.8, 13.45], [-4.44, 4.23, 15.58], [-6.28, 2.48, 15.59], [-3.85, 1.75, 15.65], [-4.85, -0.03, 18.69], [-4.85, 0.01, 12.47], [-5.3, -1.41, 17.65], [-3.43, 0.33, 17.67], [-5.84, 1.11, 17.71], [-4.38, 1.39, 19.81], [-6.27, -0.33, 19.76], [-3.86, -1.1, 19.74], [-4.85, -2.8, 22.87], [-4.85, -2.82, 16.62], [-5.28, -4.19, 21.83], [-3.41, -2.43, 21.85], [-5.84, -1.71, 21.84], [-4.4, -1.39, 23.91], [-6.28, -3.12, 23.91], [-3.85, -3.88, 23.9], [-7.25, 7.01, 14.59], [-7.25, 7.02, 8.34], [-7.55, 5.54, 13.68], [-5.82, 7.34, 13.55], [-8.28, 8.01, 13.49], [-6.83, 8.43, 15.57], [-8.76, 6.68, 15.55], [-6.29, 5.97, 15.7], [-7.35, 4.26, 18.68], [-7.24, 4.21, 12.51], [-7.74, 2.82, 17.64], [-5.83, 4.48, 17.7], [-8.23, 5.3, 17.58], [-6.93, 5.59, 19.7], [-8.8, 3.89, 19.69], [-6.45, 3.09, 19.74], [-7.28, 1.39, 22.85], [-7.27, 1.41, 16.63], [-7.72, 0.0, 21.82], [-5.81, 1.66, 21.79], [-8.23, 2.49, 21.79], [-6.81, 2.77, 23.89], [-8.7, 1.09, 23.89], [-6.27, 0.3, 23.89], [0.01, 2.8, 14.57], [0.01, 2.81, 8.31], [-0.44, 1.41, 13.52], [1.45, 3.09, 13.53], [-0.97, 3.9, 13.52], [0.45, 4.2, 15.61], [-1.41, 2.47, 15.6], [1.0, 1.72, 15.61], [0.06, -0.08, 18.73], [0.0, 0.02, 12.48], [-1.52, -1.57, 17.21], [1.51, 0.44, 17.78], [-0.93, 0.92, 17.59], [0.32, 1.47, 19.69], [-1.44, -0.37, 19.7], [0.49, -1.67, 18.1], [-2.43, 6.99, 14.57], [-2.43, 6.98, 8.32], [-2.88, 5.59, 13.54], [-1.02, 7.3, 13.5], [-3.41, 8.09, 13.53], [-1.98, 8.38, 15.61], [-3.86, 6.68, 15.63], [-1.44, 5.9, 15.61], [-2.42, 4.18, 18.7], [-2.41, 4.2, 12.49], [-2.77, 2.74, 17.71], [-0.96, 4.52, 17.71], [-3.41, 5.23, 17.67], [-2.04, 5.59, 19.75], [-3.9, 3.8, 19.74], [-1.48, 3.16, 19.83], [-4.9, 8.39, 18.77], [-4.84, 8.4, 12.48], [-5.27, 6.98, 17.74], [-3.44, 8.72, 17.71], [-5.85, 9.47, 17.68], [-4.42, 9.8, 19.79], [-6.36, 8.1, 19.78], [-3.88, 7.32, 19.81], [-4.83, 5.57, 22.84], [-4.85, 5.6, 16.67], [-4.9, 3.88, 21.97], [-3.32, 5.9, 21.9], [-5.77, 6.22, 21.56], [-4.56, 7.07, 23.8], [-6.29, 5.2, 23.82], [-3.87, 4.62, 24.01]]}}, "run_times": ["r²SCAN relaxation of the crystal's own cell in VASP (8 atoms): 369 s on 16 vCPUs (Intel Xeon).", "r²SCAN relaxation in VASP (176 atoms): 437 s on 32 vCPUs (Intel Xeon).", "a leg of a r²SCAN trajectory in VASP, 13 runs (176 atoms): 414 to 3,725 s each on 32 vCPUs (AMD EPYC, Intel Xeon).", "r²SCAN relaxation after a trajectory, in VASP (176 atoms): 1,202 s on 32 vCPUs (Intel Xeon).", "single points in VASP (r²SCAN, PBEsol, RPBE), 3 runs (176 atoms): 171 to 272 s each on 32 vCPUs (AMD EPYC, Intel Xeon).", "single point in VASP (r²SCAN), 7 runs (176 atoms): 243 to 662 s each on 32 vCPUs (AMD EPYC, Intel Xeon).", "single points in VASP (r²SCAN, HSE06), 3 runs (176 atoms): 1,340 to 1,565 s each on 32 vCPUs (AMD EPYC, Intel Xeon).", "r²SCAN single point in VASP, with Bader's charges by critic2 (176 atoms): 209 s on 32 vCPUs (AMD EPYC)."]}